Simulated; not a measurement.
{"material": "amorphous Si₇₈N₂₂ at 2.593 g/cm³", "family": "covalent amorphous films", "design": {"base": "Si", "second": "N", "second_percent": 22, "third": null, "third_percent": 0, "fourth": null, "fourth_percent": 0, "packing": 103}, "nominal_atomic_percent": {"N": 22.0, "Si": 78.0}, "method": "One cell of this glass, which learned potentials quenched from the melt and DFT then relaxed. One cell's values scatter about the glass's. Springs hindered gas molecules from forming while it was hot, and where there is Si they also hinder any O from bonding to C or H. The density is an input. So fast a quench leaves far more dangling bonds than a real film has, and the composition may really crystallise or unmix. VASP then calculated the cells in r²SCAN+rVV10 at one k-point, without spin. A cell counts as relaxed if no force is over 0.15 eV/Å. A learned potential proposes how the ions follow a strain or a field, and directions in which it slides are pinned. That can leave one cell's modulus a fifth too high. The moduli are Voigt's averages, an upper bound. Neighbours are counted within 0.4 Å of the sum of their covalent radii but not across four-membered rings, and their means are over the atoms other than hydrogen. The mean bond length averages each kind of bond's median, and leaves out bonds to hydrogen. The formation energy is from the elements' crystals and molecules, whose runs had their own cutoff and k-meshes, with no correction. The electrons' responses are plain r²SCAN's. The spectrum is of independent electrons on a finer mesh, with the empty bands raised by HSE06's shift. The index is at 633 nm, from ε∞ in a finite field, with that spectrum's dispersion. A defect's absorption can pull a cell's index below √ε∞.", "check_against_measurements": {"summary": "Against measurements on deposited films, at their measured densities, this method's mean error, and its root-mean-square error in a change, were: Young's modulus 15% high and 31% (9 cases, and 4 with no value); index 31% high and 76% (10 cases, and 7 with no value); dielectric constant κ 4% low and 23% (13 cases, and 1 with no value). Over amorphous materials of all sorts, they were 1% high and 2% for 50 bond lengths, and 1% high and 13% for 53 coordination numbers. The index did no better than predicting no change. No formation energy or thermal conductivity was compared.", "properties": {"Young's modulus": {"bar": "missed, with an error in a change of 31%, against a bar of 22% and 143% for predicting no change", "least_change_taken_as_resolved": "37%"}, "dielectric constant κ": {"bar": "missed, with an error in a change of 23%, against a bar of 15% and 40% for predicting no change", "least_change_taken_as_resolved": "27%"}, "mean bond length": {"bar": "missed, with an error in a change of 2.7% among films, against a bar of 2% and 22% for predicting no change", "least_change_taken_as_resolved": "4%"}, "mean coordination number": {"bar": "missed, with an error in a change of 13% (15% among films), against a bar of 10% and 69% for predicting no change", "least_change_taken_as_resolved": "17%"}}, "failed": {"refractive index": "an error in a change of 76%, against a bar of 3.5% and 18% for predicting no change"}}, "atoms_in_the_cell": {"N": 22, "Si": 78}, "density_g_per_cm3": 2.593, "youngs_modulus_gpa": 152.187, "mean_coordination": 3.76, "mean_bond_length_angstrom": 2.139, "formation_energy_ev_per_atom": -0.195, "pressure_gpa": 1.335, "bulk_modulus_gpa": 104.347, "shear_modulus_gpa": 60.539, "failures": [], "structure_from_the_learned_potential": {"cubic_cell_side_angstrom": 11.697, "positions_angstrom": {"N": [[10.885, 3.148, 3.025], [7.927, 6.454, 0.325], [10.955, 11.664, 10.897], [10.14, 0.791, 1.875], [7.554, 3.81, 10.891], [6.285, 2.032, 1.129], [5.641, 6.07, 10.478], [7.763, 8.804, 2.124], [5.871, 10.9, 1.155], [8.175, 3.635, 2.157], [1.065, 3.149, 5.11], [5.452, 7.374, 1.227], [5.939, 3.754, 3.946], [8.606, 10.673, 0.114], [8.792, 1.776, 11.445], [0.11, 0.692, 4.095], [7.211, 6.15, 2.98], [7.674, 11.574, 2.557], [5.358, 0.892, 3.607], [9.885, 10.443, 3.604], [5.597, 4.655, 1.253], [8.894, 1.635, 4.273]], "Si": [[0.01, 10.09, 11.187], [5.251, 3.076, 8.258], [6.774, 3.703, 5.497], [1.097, 10.141, 1.587], [2.859, 8.129, 10.21], [7.299, 5.536, 10.642], [11.112, 7.414, 8.428], [0.715, 9.613, 5.679], [2.663, 6.754, 3.452], [3.965, 2.667, 6.337], [9.232, 3.198, 3.501], [7.565, 10.969, 6.235], [1.654, 1.297, 1.248], [0.34, 4.124, 3.869], [4.708, 9.224, 4.075], [0.861, 7.822, 2.234], [4.182, 10.971, 6.589], [8.978, 7.974, 7.585], [9.672, 6.525, 0.512], [9.646, 0.383, 0.246], [8.062, 8.637, 5.537], [11.635, 10.668, 3.759], [11.523, 1.595, 2.561], [10.34, 8.232, 10.627], [4.707, 2.469, 4.043], [6.208, 9.402, 9.854], [6.151, 1.136, 9.147], [11.164, 5.134, 8.92], [10.978, 4.828, 11.299], [7.989, 1.595, 5.795], [6.7, 4.545, 2.593], [2.141, 4.102, 6.163], [11.319, 1.522, 7.725], [0.965, 5.971, 0.803], [10.397, 7.171, 2.722], [4.892, 5.981, 0.341], [3.032, 9.156, 5.74], [6.03, 10.836, 7.997], [7.399, 6.436, 4.662], [0.257, 1.121, 10.016], [0.637, 2.869, 11.482], [5.812, 7.832, 5.586], [2.031, 4.756, 2.46], [9.151, 10.304, 8.074], [6.08, 4.977, 7.335], [9.098, 2.233, 7.843], [8.535, 9.722, 10.31], [2.588, 0.874, 6.868], [9.154, 0.28, 3.207], [0.379, 7.365, 6.238], [1.344, 9.765, 9.281], [11.472, 10.626, 7.628], [8.026, 2.328, 9.959], [1.062, 3.652, 8.156], [6.194, 0.626, 2.114], [7.109, 7.261, 1.647], [10.911, 6.009, 4.664], [5.573, 11.268, 4.742], [4.159, 0.701, 10.362], [4.572, 6.735, 7.206], [2.705, 6.007, 11.096], [2.273, 0.211, 9.131], [7.485, 10.335, 1.381], [7.793, 2.844, 0.668], [9.039, 8.912, 3.404], [8.996, 4.805, 5.283], [4.941, 3.092, 0.806], [4.211, 2.987, 10.337], [5.033, 7.413, 9.471], [4.865, 10.546, 11.517], [2.195, 3.929, 10.128], [7.857, 6.051, 8.411], [4.181, 8.061, 2.182], [3.069, 9.303, 0.594], [0.729, 1.489, 5.515], [2.575, 6.518, 5.877], [3.173, 2.758, 2.266], [9.364, 4.504, 7.6]]}}, "structure_relaxed_by_dft": {"cubic_cell_side_angstrom": 11.697, "positions_angstrom": {"N": [[10.899, 3.156, 3.04], [7.909, 6.46, 0.296], [10.962, 11.679, 10.901], [10.132, 0.807, 1.881], [7.532, 3.804, 10.878], [6.287, 2.038, 1.131], [5.613, 6.079, 10.471], [7.767, 8.802, 2.132], [5.883, 10.903, 1.152], [8.177, 3.63, 2.157], [1.049, 3.165, 5.133], [5.447, 7.376, 1.231], [5.944, 3.741, 3.941], [8.621, 10.672, 0.121], [8.793, 1.779, 11.43], [0.114, 0.698, 4.097], [7.234, 6.141, 2.96], [7.676, 11.582, 2.562], [5.361, 0.893, 3.614], [9.89, 10.443, 3.598], [5.588, 4.658, 1.249], [8.895, 1.644, 4.291]], "Si": [[0.013, 10.093, 11.195], [5.24, 3.052, 8.27], [6.764, 3.685, 5.501], [1.076, 10.123, 1.609], [2.87, 8.159, 10.224], [7.273, 5.528, 10.616], [11.077, 7.39, 8.408], [0.714, 9.626, 5.663], [2.684, 6.75, 3.46], [3.955, 2.657, 6.336], [9.236, 3.199, 3.5], [7.574, 10.974, 6.233], [1.663, 1.298, 1.24], [0.354, 4.137, 3.873], [4.715, 9.206, 4.078], [0.874, 7.819, 2.281], [4.209, 10.974, 6.606], [8.941, 7.925, 7.579], [9.649, 6.508, 0.478], [9.647, 0.394, 0.252], [8.041, 8.57, 5.526], [11.642, 10.681, 3.754], [11.525, 1.599, 2.559], [10.369, 8.241, 10.604], [4.698, 2.47, 4.038], [6.219, 9.4, 9.854], [6.141, 1.116, 9.149], [11.171, 5.143, 8.93], [10.958, 4.803, 11.307], [7.982, 1.624, 5.821], [6.694, 4.543, 2.585], [2.14, 4.106, 6.182], [11.337, 1.526, 7.752], [0.942, 5.978, 0.826], [10.398, 7.193, 2.688], [4.874, 5.988, 0.345], [3.023, 9.185, 5.724], [6.072, 10.824, 7.998], [7.418, 6.4, 4.653], [0.255, 1.151, 10.033], [0.651, 2.891, 11.496], [5.808, 7.75, 5.551], [2.038, 4.755, 2.466], [9.159, 10.261, 8.047], [6.057, 4.951, 7.343], [9.107, 2.229, 7.845], [8.554, 9.745, 10.302], [2.58, 0.842, 6.861], [9.152, 0.286, 3.223], [0.382, 7.389, 6.22], [1.375, 9.804, 9.291], [11.491, 10.608, 7.637], [8.006, 2.318, 9.949], [1.079, 3.687, 8.181], [6.196, 0.628, 2.112], [7.111, 7.26, 1.64], [10.922, 6.03, 4.62], [5.58, 11.251, 4.735], [4.172, 0.699, 10.362], [4.557, 6.699, 7.205], [2.671, 6.042, 11.113], [2.276, 0.255, 9.139], [7.495, 10.336, 1.39], [7.796, 2.847, 0.664], [9.036, 8.911, 3.419], [9.028, 4.797, 5.277], [4.943, 3.093, 0.803], [4.211, 2.989, 10.348], [5.018, 7.428, 9.456], [4.866, 10.549, 11.522], [2.207, 3.964, 10.151], [7.855, 6.009, 8.399], [4.174, 8.075, 2.179], [3.061, 9.338, 0.601], [0.703, 1.503, 5.529], [2.57, 6.512, 5.864], [3.171, 2.77, 2.255], [9.375, 4.486, 7.592]]}}, "run_times": ["melt and quenches on learned NEPs in LAMMPS, and an anneal on PET-MAD-S 1.6, 6 runs (100 atoms): 2,181 to 4,981 s each on 4 vCPUs (AMD EPYC, Intel Xeon).", "r²SCAN+rVV10 relaxation in VASP, 6 runs (100 atoms): 415 to 1,345 s each on 16 vCPUs (AMD EPYC).", "r²SCAN response to a field in VASP, 3 runs (100 atoms): 1,491 to 3,110 s each on 16 vCPUs (AMD EPYC).", "r²SCAN+rVV10 force constants in VASP, 3 runs (100 atoms): 507 to 954 s each on 16 vCPUs (AMD EPYC, Intel Xeon).", "r²SCAN+rVV10 elastic constants in VASP, 6 runs (100 atoms): 1,034 to 1,824 s each on 16 vCPUs (AMD EPYC).", "HSE06 levels in VASP, 4 runs (100 atoms): 89 to 177 s each on 16 vCPUs (AMD EPYC).", "r²SCAN optical spectrum in VASP, 4 runs (100 atoms): 554 to 641 s each on 16 vCPUs (AMD EPYC).", "r²SCAN response to a field in VASP, with no result: 83 s on 16 vCPUs (AMD EPYC)."]}